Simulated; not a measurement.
{"formula": "KNaHfF6", "space_group": "P-31c", "property": "Bader charges", "method": {"name": "r²SCAN, with Bader's analysis of the density", "program": "our DFT code", "known_error": "In our tests on over 100 crystals, our DFT code's and VASP's mean charges of an element differed by 0.01 e in the median, and by about 0.3 e at most, in perchlorates, where our DFT code's match a calculation with all the electrons."}, "notes": ["A Bader charge is not an oxidation state: in a salt it's usually smaller, and in an alloy it also counts how the atoms share the space.", "Our own script averages the atoms' charges, and gives any maximum of the density on a bond between two like atoms of a non-metal or metalloid to those atoms.", "The values leave out spin–orbit coupling.", "The remaining notes are on the crystal's structure and ground state.", "The gap of a halide in r²SCAN is typically 25 to 35% too narrow, by our tests."], "values": {"mean_charges_e": {"K": 0.92, "Na": 0.91, "Hf": 2.89, "F": -0.79}, "mean_basin_volumes_Å3": {"K": 20.9, "Na": 8.2, "Hf": 9.8, "F": 18.5}}, "structure": {"cell": {"a": 5.802, "c": 10.767}, "sites": [["K", "2b", 0, 0, 0], ["Na", "2c", "1/3", "2/3", 0.25], ["Hf", "2d", "2/3", "1/3", 0.25], ["F", "12i", 0.0369, 0.3898, 0.6464]], "relaxed_in": "r²SCAN", "starting_structure": "a calculated one from the Alexandria database"}, "ground_state": {"method": "r²SCAN", "program": "our DFT code", "energy_above_hull_meV_per_atom": 32, "magnetic_order": "none"}, "notes_on_the_results": {"notes": ["The basins leave out 5% of the cell, where the density is under 0.001 electrons per bohr³."]}, "run_times": {"this_property": ["Our DFT code, r²SCAN single point with Bader charges (18 atoms, 150 k-points): 49 s on 4 vCPUs (Intel Xeon)."]}}